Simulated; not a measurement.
{"formula": "Ta2Zn3Al", "space_group": "P6_3/mmc", "property": "electric field gradients and quadrupole couplings", "method": {"name": "r²SCAN", "program": "dft", "known_error": "In our tests on 74 crystals, 83 quadrupole couplings of various elements lay typically 10% from the measured ones, and within 25% four times in five, though small ones can be far off."}, "notes": ["The gradients are for atoms at rest. Vzz is the tensor's principal value of largest size. A coupling is the size of eQVzz/h, for the isotope's tabulated quadrupole moment Q (Stone, IAEA, INDC(NDS)-0833, 2021).", "Spin–orbit coupling is left out, which can move the gradients at and beside Ta. In our tests it moved some heavy elements' by next to nothing, and Bi's in Bi₂Se₃ by over half."], "caution": "Some of these results are doubtful; see the notes after them.", "structure": {"cell": {"a": 4.991, "c": 8.192}, "sites": [["Ta", "4f", "1/3", "2/3", 0.0646], ["Zn", "6h", 0.8275, 0.655, 0.25], ["Al", "2a", 0, 0, 0]], "relaxed_in": "r²SCAN", "starting_structure": "a guess, made by putting other elements into another crystal's structure, and relaxing or resizing it with learned potentials"}, "values": {"sites": {"Ta": {"Vzz_1e21_V_per_m2": -2.28, "asymmetry": 0.0, "isotope": "181Ta", "quadrupole_coupling_size_MHz": 175, "highest_NQR_line_MHz": 37.5}, "Zn": {"Vzz_1e21_V_per_m2": 3.02, "asymmetry": 0.36, "isotope": "67Zn", "quadrupole_coupling_size_MHz": 8.89, "highest_NQR_line_MHz": 2.6}, "Al": {"Vzz_1e21_V_per_m2": 1.63, "asymmetry": 0.0, "Vzz_axis": "along c", "isotope": "27Al", "quadrupole_coupling_size_MHz": 5.8, "highest_NQR_line_MHz": 1.74}}}, "ground_state": {"method": "r²SCAN", "program": "dft", "energy_above_hull_meV_per_atom": 0, "magnetic_order": "none"}, "notes_on_the_results": {"notes": ["By Löwdin's projections, Al's p orbital along the axis of Vzz holds 1.05 electrons, and the two across it 1.06 each on average. These counts move charge from anions to cations, so they compare only between sites with like neighbours, and to about 0.03 electron. In our tests an imbalance of under 0.2 electron followed the gradient poorly.", "At Ta and Zn, a coarser mesh of k-points may change the gradient by up to a quarter, or by 0.04 × 10²¹ V/m² where it is small."]}, "run_times": {"this_property": ["r²SCAN single point with electric field gradients (12 atoms, 1,352 k-points): 8 s on 16 vCPUs (AMD EPYC).", "r²SCAN single point with electric field gradients (12 atoms, 600 k-points): 13 s on 4 vCPUs (AMD EPYC).", "r²SCAN single point (12 atoms, 600 k-points): 22 s on 4 vCPUs (AMD EPYC).", "Together these used 4.5 vCPU-minutes."]}}